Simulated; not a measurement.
{"formula": "Sn3PS4F3", "space_group": "R3", "property": "Mössbauer parameters", "of": {"nucleus": "119Sn"}, "method": {"name": "r²SCAN", "program": "dft", "known_error": "In our tests its isomer shifts missed 27 measured ones by 0.12 mm/s on average, and its splittings were typically a quarter off, and too large for tin(II)."}, "notes": ["The parameters are for atoms at rest. Velocities are for the γ ray of 23.87 keV. The splitting has the sign of eQVzz, for the excited level's tabulated quadrupole moment Q of −132 mb (Stone, IAEA, INDC(NDS)-0833, 2021).", "The isomer shift is against CaSnO₃ or SnO₂, from the density at the nucleus by a straight line that is fitted to the measured shifts of 27 sites. How well it ranks similar crystals hasn't been tested.", "Spin–orbit coupling is left out, which can move the gradients at and beside Sn. In our tests it moved some heavy elements' by next to nothing, and Bi's in Bi₂Se₃ by over half.", "The remaining notes are on the crystal's structure and ground state.", "The gap in r²SCAN is typically 20 to 30% too narrow, by our tests."], "caution": "The crystal's structure or ground state is in some doubt; see the notes after the results.", "values": {"sites": {"Sn": {"isomer_shift_mm_per_s": 3.49, "quadrupole_splitting_mm_per_s": 1.69, "Vzz_1e21_V_per_m2": -20.3, "asymmetry": 0.22, "Vzz_axis": "at 50° to its shortest bond (to F)"}}}, "structure": {"cell": {"a": 12.909, "c": 5.929}, "sites": [["Sn", "9b", 0.092, 0.5293, 0], ["P", "3a", 0, 0, 0.91], ["S", "3a", 0, 0, 0.5659], ["S", "9b", -0.1134, 0.8299, 1.0243], ["F", "9b", 0.099, 0.3897, 0.163]], "relaxed_in": "r²SCAN", "starting_structure": "a calculated one from the Open Quantum Materials Database"}, "ground_state": {"method": "r²SCAN", "program": "dft", "energy_above_hull_meV_per_atom": 49, "magnetic_order": "none"}, "notes_on_the_results": {"notes": ["By Löwdin's projections, Sn's valence shell holds 1.82 s and 1.34 p electrons, of which the p orbital along the axis of Vzz holds 0.60 electrons, and the two across it 0.37 each on average. These counts move charge from anions to cations, so they compare only between sites with like neighbours, and to about 0.03 electron. In our tests such counts followed large changes of a gradient, but not always those of about 10%. In a few test crystals an s electron was worth about +3.6 mm/s of shift, and a p electron −0.4.", "The remaining notes are on the crystal's structure and ground state.", "The crystal's relaxation moved far from the starting structure."]}, "run_times": {"this_property": ["r²SCAN single point with electric field gradients (11 atoms, 135 k-points): 11 s on 4 vCPUs (AMD EPYC).", "r²SCAN single point (11 atoms, 135 k-points): 20 s on 4 vCPUs (AMD EPYC).", "Together these used 2.1 vCPU-minutes."]}}